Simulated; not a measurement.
{"material": "amorphous SiO₂/largely crystalline HfO₂ with an oxide layer of 50% Nd and 50% Sc, at 3.6×10¹⁴ cations/cm²", "family": "thinner and thicker dipole layers between amorphous silica and largely crystalline hafnia", "design": {"dopant": "Sc", "codopant": "Nd", "share": 50, "cations": 4}, "added_cations_1e14_per_cm2": {"Nd": 1.81, "Sc": 1.81}, "method": "Learned potentials made this structure. NEP89 quenched the two films, and PET-MAD relaxed them, and then, with every mass set to 25 u, melted the middle of the stack at 5000 K, held it at 3200 K for 4.5 ps, cooled it to 1400 K in 9 ps and then to 100 K, and relaxed it. r²SCAN in our DFT code at 500 eV (PAW, Γ point, dipole correction) then relaxed it for up to 12 steps, towards 0.12 eV/Å. Atoms tagged 0 stayed where the potentials put them, and those tagged 2 moved as one body. The undoped stacks' and crystalline oxides' values were calculated beforehand in our DFT code, with the same PAW files. A threshold shift is the vacuum step of a blank, which is the same stack with a layer of HfO₂, less this stack's. The learned potential is poor for open 4f shells, so it melted La in place of Nd, and only the DFT relaxation tells the two apart. There Nd is trivalent, with its 4f electrons held in the core, so their levels are left out of the gap. The blank's layer has as many cations as this one. What HSE06 adds to the blank is taken from a blank with eight. No cell was tested for whether bonds still join the silica to the hafnia.", "check_against_measurements": "At this dose the method failed its check. With La, Al and Y, mean shifts from the blank were 0.165 V off, where predicting no shift gives 0.166, though the three came out in the measured order. From the stack with no layer, which wasn't the check's zero, they were 0.05 V off. The measured values were interpolated or scaled from other doses, and the other elements and quantities are unchecked at this one. No measured shift was compared for Nd. Measured with Sc alone, in other stacks: −0.05 V for a whole film of its oxide, with fixed charge taken out (Adachi et al., ECS Transactions 11(4), 157, 2007).", "limits": "There is no silicon channel, gate metal or fixed charge, and the layer was put at the interface by hand. The potentials have no explicit long-range electrostatics. PET-MAD's energies favour large dipoles more than r²SCAN's do, so it probably exaggerates differences between layers. The slab's free faces can set its gap. The melt's height is fixed by an assumed volume for each oxide, which the added thickness mostly repeats.", "note": "This is one small glass. Its step scatters from glass to glass by 0.6 to 1.2 V, depending on the layer, so only the mean of many is a prediction. A state's shares are as our DFT code divides it among the atoms, and another division would give other shares.", "caution": "Some of these results are doubtful; see the notes after them.", "zero_of_the_shifts": "The blank only adds HfO₂ to HfO₂, which should shift nothing, yet its vacuum step lies 0.21 ± 0.05 V from that of the stack with no layer, for an unknown cause. So the zero of these shifts is unsure by about that much, and those from the blank were mostly more negative than the measured ones.", "threshold_shift_of_all_cells_V": {"mean": -0.239, "standard_error": 0.07, "cells": 127, "mean_from_the_stack_with_no_layer": -0.028}, "r2SCAN": {"vacuum_step_hafnia_less_silica_eV": -1.485, "slab_gap_eV": 4.313, "highest_filled_state_shares": {"Si": 0.0, "O": 0.96, "Hf": 0.04, "Sc": 0.0, "Nd": 0.0}, "lowest_empty_state_shares": {"Si": 0.01, "O": 0.42, "Hf": 0.58, "Sc": 0.0, "Nd": 0.0}, "threshold_shift_V": -0.679, "largest_force_left_eV_per_angstrom": 0.037, "dopants": {"Nd": {"effective_coordination_number": 5.6, "oxygen_bond_angstrom": 2.425, "share_of_its_oxygens_on_Si": 0.75, "share_of_its_oxygens_on_Hf": 0.58}, "Sc": {"effective_coordination_number": 3.69, "oxygen_bond_angstrom": 1.987, "share_of_its_oxygens_on_Si": 0.75, "share_of_its_oxygens_on_Hf": 0.25}}, "Si_O_Si_bridges": 38, "oxygens_on_one_Si": 20, "O_O_bonds": 0}, "structure_from_the_learned_potentials": {"cell_angstrom": [10.5, 10.5, 27.0], "elements": "Si Si O O Si O Si O O O O O Si O O O Si O O O O Si O O Si O O O O O Si O O O O O O Si O O Si O O O Si O O O O O O Si O Si O O O Si O Si Si O Si Si Si Si Si O Si O Si O O O O Hf O Hf O O Hf O O Hf Hf Hf O Hf Hf O Hf O O O O O O O O Hf Hf O O O Hf Hf O Hf O O O O O Hf O O Hf Hf O O O Hf O O O O O Hf O O O Hf Hf O O O O Hf Hf Hf O O O O Sc O O O O Nd O Sc O Nd", "tags": "1110110010101001010011110011100110001110111001110010000001111010000001102221222211111211211112222121222122122211211222111121112111222122112121211111111111", "positions_angstrom": [[9.776, 7.496, 11.443], [8.573, 4.755, 9.886], [7.73, 1.172, 9.25], [8.092, 8.083, 7.504], [0.175, 2.899, 8.833], [8.449, 8.075, 12.177], [3.524, 4.917, 7.53], [3.116, 3.634, 6.585], [2.421, 9.16, 10.272], [4.098, 6.416, 5.038], [5.625, 2.26, 11.866], [0.769, 2.7, 5.609], [1.806, 9.416, 11.756], [2.774, 8.664, 6.008], [2.64, 6.227, 7.171], [8.033, 3.276, 10.52], [5.498, 5.743, 5.67], [10.19, 4.346, 9.602], [1.29, 6.825, 5.082], [4.812, 10.078, 5.602], [4.914, 8.416, 9.743], [3.454, 4.438, 10.667], [9.465, 7.528, 9.826], [4.291, 0.339, 10.601], [6.309, 0.128, 5.796], [5.06, 5.32, 7.177], [0.284, 3.326, 12.273], [2.149, 5.098, 11.335], [3.353, 4.695, 9.087], [6.863, 2.955, 7.239], [2.055, 2.389, 6.565], [5.322, 2.227, 9.14], [1.353, 0.433, 11.986], [10.346, 6.828, 7.423], [1.585, 2.335, 8.123], [8.13, 5.674, 8.517], [3.347, 2.816, 10.819], [7.938, 1.837, 14.508], [7.732, 3.14, 13.568], [6.619, 6.899, 5.614], [1.073, 5.66, 15.203], [10.188, 1.771, 9.868], [9.059, 9.108, 16.138], [3.594, 10.123, 8.037], [2.75, 7.057, 5.777], [5.187, 5.676, 16.204], [4.883, 4.964, 11.244], [8.565, 0.826, 11.728], [6.418, 1.572, 5.037], [9.166, 7.465, 5.182], [9.421, 1.048, 14.372], [3.431, 10.082, 6.431], [10.021, 4.987, 5.672], [7.791, 7.989, 5.897], [2.642, 0.963, 6.067], [6.151, 4.342, 5.063], [6.517, 0.387, 7.381], [0.813, 4.833, 12.218], [0.523, 8.423, 11.866], [3.837, 9.582, 9.581], [4.668, 1.904, 10.591], [9.66, 3.036, 7.592], [4.985, 5.764, 14.534], [9.029, 7.041, 8.343], [10.364, 6.546, 5.812], [6.956, 3.012, 5.606], [6.589, 1.735, 8.267], [8.534, 3.008, 5.21], [9.867, 3.431, 6.017], [7.662, 5.497, 11.062], [8.664, 1.71, 10.423], [7.341, 9.453, 5.344], [6.099, 7.401, 21.957], [8.492, 9.15, 19.95], [3.292, 0.4, 21.904], [6.572, 4.113, 12.256], [5.77, 2.151, 20.146], [9.908, 0.397, 20.435], [6.099, 0.401, 21.957], [3.242, 9.152, 19.948], [8.11, 9.442, 17.977], [8.0, 5.47, 16.486], [2.564, 3.461, 17.408], [5.983, 2.084, 17.656], [1.226, 2.302, 18.098], [7.243, 9.15, 21.534], [10.243, 3.734, 18.408], [8.973, 3.713, 16.898], [4.657, 7.401, 20.43], [4.019, 7.026, 14.261], [10.413, 0.188, 16.175], [9.745, 0.224, 18.215], [2.462, 2.042, 14.287], [5.77, 5.65, 20.145], [3.241, 2.152, 19.948], [0.85, 0.397, 21.96], [3.241, 5.654, 19.948], [6.033, 9.364, 12.596], [8.54, 3.901, 21.909], [6.486, 5.696, 17.882], [1.995, 5.648, 21.535], [6.099, 3.902, 21.959], [0.52, 9.149, 20.147], [6.291, 5.788, 13.52], [7.244, 5.65, 21.536], [1.995, 2.148, 21.535], [6.882, 0.654, 14.223], [7.244, 2.149, 21.536], [0.849, 3.898, 21.963], [3.29, 3.9, 21.903], [2.678, 7.744, 17.077], [9.989, 7.424, 18.266], [8.491, 2.152, 19.951], [3.35, 3.282, 15.469], [0.089, 2.24, 16.416], [3.291, 7.401, 21.906], [9.907, 7.398, 20.436], [4.658, 3.901, 20.431], [7.241, 3.714, 18.069], [4.882, 2.171, 16.01], [4.799, 4.276, 18.303], [3.432, 5.813, 17.717], [0.519, 5.648, 20.148], [3.828, 9.7, 15.708], [10.298, 5.093, 15.994], [4.833, 7.091, 18.357], [0.519, 2.149, 20.15], [9.325, 7.056, 16.558], [2.49, 5.327, 15.907], [2.885, 9.072, 12.962], [0.851, 7.398, 21.96], [1.996, 9.147, 21.534], [9.907, 3.898, 20.436], [6.929, 0.392, 17.678], [8.54, 7.401, 21.91], [8.54, 0.399, 21.908], [1.733, 0.381, 17.502], [3.274, 9.649, 17.668], [4.659, 0.402, 20.432], [2.542, 8.343, 14.907], [5.77, 9.151, 20.144], [4.526, 0.546, 18.343], [8.491, 5.652, 19.95], [4.396, 4.294, 14.116], [0.729, 1.686, 13.262], [1.314, 5.11, 13.739], [7.425, 7.569, 17.597], [1.18, 9.882, 14.982], [10.192, 5.968, 11.859], [5.978, 7.4, 11.458], [7.783, 2.3, 16.057], [7.887, 9.911, 12.894], [0.705, 7.243, 15.222], [4.596, 0.377, 13.656]]}, "structure_after_r2SCAN": {"cell_angstrom": [10.5, 10.5, 27.0], "elements": "Si Si O O Si O Si O O O O O Si O O O Si O O O O Si O O Si O O O O O Si O O O O O O Si O O Si O O O Si O O O O O O Si O Si O O O Si O Si Si O Si Si Si Si Si O Si O Si O O O O Hf O Hf O O Hf O O Hf Hf Hf O Hf Hf O Hf O O O O O O O O Hf Hf O O O Hf Hf O Hf O O O O O Hf O O Hf Hf O O O Hf O O O O O Hf O O O Hf Hf O O O O Hf Hf Hf O O O O Sc O O O O Nd O Sc O Nd", "tags": "1110110010101001010011110011100110001110111001110010000001111010000001102221222211111211211112222121222122122211211222111121112111222122112121211111111111", "positions_angstrom": [[9.91, 7.478, 11.42], [8.613, 4.746, 9.85], [7.693, 1.145, 9.27], [8.092, 8.083, 7.504], [0.183, 2.898, 8.823], [8.604, 8.074, 12.162], [3.524, 4.917, 7.53], [3.116, 3.634, 6.585], [2.511, 9.102, 10.163], [4.098, 6.416, 5.038], [5.673, 2.291, 11.839], [0.769, 2.7, 5.609], [1.9, 9.441, 11.618], [2.774, 8.664, 6.008], [2.64, 6.227, 7.171], [8.038, 3.284, 10.454], [5.498, 5.743, 5.67], [10.229, 4.358, 9.576], [1.29, 6.825, 5.082], [4.812, 10.078, 5.602], [5.076, 8.511, 9.712], [3.544, 4.522, 10.643], [9.517, 7.504, 9.818], [4.3, 0.386, 10.6], [6.309, 0.128, 5.796], [5.06, 5.32, 7.177], [0.441, 3.308, 12.062], [2.279, 5.226, 11.345], [3.328, 4.692, 9.071], [6.863, 2.955, 7.239], [2.055, 2.389, 6.565], [5.314, 2.257, 9.114], [1.35, 0.43, 11.763], [10.346, 6.828, 7.423], [1.585, 2.335, 8.123], [8.13, 5.674, 8.517], [3.41, 2.905, 10.848], [8.136, 1.928, 14.338], [7.862, 3.229, 13.424], [6.619, 6.899, 5.614], [1.357, 5.772, 15.032], [10.168, 1.758, 9.821], [9.288, 9.292, 15.835], [3.594, 10.123, 8.037], [2.75, 7.057, 5.777], [5.458, 5.91, 15.951], [5.0, 5.072, 11.115], [8.582, 0.846, 11.714], [6.418, 1.572, 5.037], [9.166, 7.465, 5.182], [9.632, 1.192, 14.194], [3.431, 10.082, 6.431], [10.021, 4.987, 5.672], [7.791, 7.989, 5.897], [2.642, 0.963, 6.067], [6.151, 4.342, 5.063], [6.517, 0.387, 7.381], [0.933, 4.82, 12.149], [0.68, 8.385, 11.809], [3.931, 9.599, 9.554], [4.69, 1.953, 10.574], [9.66, 3.036, 7.592], [5.239, 5.971, 14.307], [9.029, 7.041, 8.343], [10.364, 6.546, 5.812], [6.956, 3.012, 5.606], [6.589, 1.735, 8.267], [8.534, 3.008, 5.21], [9.867, 3.431, 6.017], [7.781, 5.526, 11.042], [8.66, 1.713, 10.403], [7.341, 9.453, 5.344], [6.405, 7.619, 21.665], [8.797, 9.368, 19.657], [3.597, 0.618, 21.612], [6.609, 4.201, 12.219], [6.076, 2.369, 19.854], [10.214, 0.615, 20.143], [6.404, 0.619, 21.665], [3.548, 9.37, 19.655], [8.37, 9.624, 17.7], [8.28, 5.653, 16.182], [2.862, 3.56, 17.047], [6.264, 2.293, 17.368], [1.513, 2.476, 17.8], [7.549, 9.368, 21.242], [10.534, 3.903, 18.135], [9.244, 3.898, 16.649], [4.963, 7.619, 20.138], [4.228, 7.17, 13.97], [10.658, 0.365, 15.932], [10.006, 0.41, 17.931], [2.836, 2.074, 13.958], [6.076, 5.868, 19.853], [3.547, 2.37, 19.656], [1.155, 0.616, 21.668], [3.547, 5.872, 19.656], [6.245, 9.372, 12.536], [8.845, 4.12, 21.617], [6.794, 5.894, 17.6], [2.301, 5.866, 21.243], [6.404, 4.12, 21.666], [0.826, 9.367, 19.855], [6.549, 6.022, 13.334], [7.55, 5.868, 21.243], [2.3, 2.366, 21.243], [7.082, 0.725, 14.161], [7.55, 2.368, 21.243], [1.155, 4.117, 21.671], [3.596, 4.119, 21.611], [2.914, 7.921, 16.838], [10.264, 7.684, 17.978], [8.797, 2.37, 19.658], [3.612, 3.402, 15.128], [0.367, 2.426, 16.119], [3.597, 7.619, 21.614], [10.213, 7.616, 20.143], [4.964, 4.12, 20.139], [7.539, 3.936, 17.823], [5.162, 2.365, 15.711], [5.086, 4.469, 18.015], [3.747, 6.035, 17.442], [0.825, 5.867, 19.856], [4.09, 9.845, 15.464], [10.639, 5.34, 15.974], [5.128, 7.324, 18.072], [0.824, 2.367, 19.858], [9.602, 7.245, 16.287], [2.831, 5.515, 15.637], [3.056, 9.229, 12.775], [1.157, 7.616, 21.668], [2.302, 9.365, 21.242], [10.213, 4.116, 20.144], [7.194, 0.585, 17.493], [8.846, 7.619, 21.618], [8.846, 0.617, 21.616], [2.001, 0.553, 17.248], [3.555, 9.839, 17.407], [4.964, 0.62, 20.14], [2.779, 8.493, 14.67], [6.075, 9.37, 19.852], [4.79, 0.764, 18.048], [8.797, 5.871, 19.658], [4.773, 4.447, 13.845], [0.992, 1.723, 13.081], [1.423, 4.889, 13.715], [7.71, 7.742, 17.334], [1.415, 10.043, 14.747], [10.311, 5.968, 11.897], [6.24, 7.47, 11.336], [8.03, 2.448, 15.882], [8.071, 9.898, 12.913], [0.989, 7.346, 14.866], [4.853, 0.455, 13.465]]}, "notes_on_the_results": {"known_limit": "Where our DFT code holds a lanthanide's 4f shell in the core, it uses pslibrary's PAW files with an added f projector. That projector was set by agreement with VASP, so a repeat in VASP isn't wholly independent. "}, "run_times": ["melt and quench of 2 cells with the learned potential PET-MAD, 64 runs (154 atoms): 2,997 to 4,966 s each on 4 vCPUs (AMD EPYC, Intel Xeon).", "r²SCAN relaxation in our DFT code, 128 runs (154 atoms): 98 to 805 s each on 16 vCPUs (AMD EPYC, Intel Xeon).", "HSE06 single point in our DFT code, 4 runs (154 atoms): 372 to 585 s each on 16 vCPUs (AMD EPYC)."]}